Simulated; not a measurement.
{"material": "amorphous Si₅₆Al₄₄ oxynitride with 47% N", "family": "silicate glasses and oxynitrides", "design": {"base": "Si", "second": "Al", "second_percent": 44, "third": null, "third_percent": 0, "fourth": null, "fourth_percent": 0, "nitrogen": 47}, "nominal_atomic_percent": {"Al": 18.02, "N": 27.75, "O": 31.29, "Si": 22.94}, "method": "The learned potential PET-MAD-S 1.6 cooled 6 melts of about 101 atoms (starting temperature 3600 to 4100 K) at 80 to 91 K/ps, with its pressure corrected to DFT's, to 45% of their starting temperature, and then to 300 K in a few ps. r²SCAN+rVV10 then relaxed each glass's atoms and volume at 0 K. Springs kept the hot anions from pairing. So fast a quench leaves more disorder than a real glass has, and the composition may really crystallise or unmix. VASP then calculated the cells in r²SCAN+rVV10 at one k-point, without spin. A cell counts as relaxed if no force is over 0.15 eV/Å. A learned potential proposes how the ions follow a strain or a field, and directions in which it slides are pinned. That can leave one cell's modulus a fifth too high. The moduli are Voigt's averages, an upper bound. Neighbours are counted within 1.32 times the cation's usual distance to its three nearest anions, and their means are over the cations. The mean bond length averages each kind of bond's median. The formation energy is from the elements' crystals and molecules, whose runs had their own cutoff and k-meshes, with no correction. The electrons' responses are plain r²SCAN's. The spectrum is of independent electrons on a finer mesh, with the empty bands raised by HSE06's shift. Tauc's line is fitted where α is 30,000 to 200,000 per cm, and no gap is given where it ends well below the cells' lowest transitions. The index is at 633 nm, from ε∞ in a finite field, with that spectrum's dispersion.", "check_against_measurements": {"summary": "Against measurements on dense films and bulk glasses of oxides and oxynitrides, this method's mean error, and its root-mean-square error in a change, were: density 1% low and 5% (45 cases); Young's modulus 18% low and 21% (29 cases); index 1% high and 3% (34 cases); dielectric constant κ 3% low and 37% (76 cases); Tauc gap 13% low and 23% (31 cases, and 1 with no value). Over amorphous materials of all sorts, they were 1% high and 2% for 50 bond lengths, and 1% high and 13% for 53 coordination numbers. No formation energy or thermal conductivity was compared.", "properties": {"density": {"bar": "met", "least_change_taken_as_resolved": "12%"}, "Young's modulus": {"bar": "missed, with an error in a change of 21% (23% among films), against a bar of 11% and 64% for predicting no change", "least_change_taken_as_resolved": "26%"}, "refractive index": {"bar": "missed, with an error in a change of 4.1% among films, against a bar of 3.5% and 19% for predicting no change", "least_change_taken_as_resolved": "7%"}, "dielectric constant κ": {"bar": "missed, with an error in a change of 37% (45% among films), against a bar of 15% and 90% for predicting no change", "least_change_taken_as_resolved": "57%"}, "Tauc gap": {"bar": "missed, with an error in a change of 23%, against a bar of 9% and 39% for predicting no change", "least_change_taken_as_resolved": "26%"}, "mean bond length": {"bar": "missed, with an error in a change of 2.7% among films, against a bar of 2% and 22% for predicting no change", "least_change_taken_as_resolved": "4%"}, "mean coordination number": {"bar": "missed, with an error in a change of 13% (15% among films), against a bar of 10% and 69% for predicting no change", "least_change_taken_as_resolved": "17%"}}}, "density_g_per_cm3": {"mean": 2.925, "standard_error": 0.038, "cells": 6}, "youngs_modulus_gpa": {"mean": 172.837, "standard_error": 9.371, "cells": 6}, "refractive_index": {"mean": 1.818, "standard_error": 0.013, "cells": 4}, "static_dielectric_constant": {"mean": 7.742, "standard_error": 0.171, "cells": 4}, "tauc_gap_ev": {"mean": 5.108, "standard_error": 0.017, "cells": 4}, "mean_coordination": {"mean": 4.141, "standard_error": 0.021, "cells": 6}, "mean_bond_length_angstrom": {"mean": 1.764, "standard_error": 0.002, "cells": 6}, "formation_energy_ev_per_atom": {"mean": -2.094, "standard_error": 0.007, "cells": 6}, "reuss_lower_bound_on_youngs_modulus_gpa": 158.429, "neighbours": {"Al": {"N": {"number": 2.138, "median_distance_angstrom": 1.883}, "O": {"number": 2.165, "median_distance_angstrom": 1.823}}, "N": {"Al": {"number": 1.379, "median_distance_angstrom": 1.883}, "Si": {"number": 1.923, "median_distance_angstrom": 1.724}}, "O": {"Al": {"number": 1.242, "median_distance_angstrom": 1.823}, "Si": {"number": 1.247, "median_distance_angstrom": 1.642}}, "Si": {"N": {"number": 2.321, "median_distance_angstrom": 1.724}, "O": {"number": 1.693, "median_distance_angstrom": 1.642}}}, "spectrum": {"note": "Near and below the gap it includes the defect states that so fast a quench leaves.", "photon_energy_ev": [4.1, 4.6, 5.1, 5.6, 6.1, 6.6, 7.1, 7.6, 8.1], "epsilon_2": [0.002, 0.016, 0.045, 0.118, 0.341, 0.596, 0.998, 1.41, 1.911]}, "notes_on_the_results": {"remarks": ["HSE06's highest filled and lowest empty levels at Γ, which may be a defect's, lie 4.08, 4.40, 4.67, 4.28 eV apart in the cells. It puts the six levels on each side of the gap 0.93 eV further apart, on average, than r²SCAN does.", "Tauc's line is fitted to the cells' mean r²SCAN spectrum of independent electrons, raised by that much, where α is 30,000 to 200,000 cm⁻¹. α first reaches 10,000 cm⁻¹ at 5.30 eV and 100,000 cm⁻¹ at 6.70 eV.", "The cells' own indices are 1.790, 1.801, 1.845, 1.833, and those cells' mean density is 2.942 g/cm³."]}, "run_times": ["melt and quench on the learned potential PET-MAD-S 1.6 (with VASP's single points, to correct its pressure), 6 runs (100 to 105 atoms): 6,186 to 6,363 s each on 4 vCPUs (AMD EPYC).", "r²SCAN+rVV10 relaxation in VASP, 6 runs (100 to 105 atoms): 227 to 292 s each on 16 vCPUs (AMD EPYC, Intel Xeon).", "r²SCAN response to a field in VASP, 4 runs (100 to 105 atoms): 391 to 761 s each on 16 vCPUs (AMD EPYC, Intel Xeon).", "r²SCAN+rVV10 force constants in VASP, 4 runs (100 to 105 atoms): 322 to 791 s each on 16 vCPUs (AMD EPYC).", "r²SCAN+rVV10 elastic constants in VASP, 6 runs (100 to 105 atoms): 452 to 882 s each on 16 vCPUs (AMD EPYC, Intel Xeon).", "HSE06 levels in VASP, 4 runs (100 to 105 atoms): 103 to 119 s each on 16 vCPUs (AMD EPYC, Intel Xeon).", "r²SCAN optical spectrum in VASP, 4 runs (100 to 105 atoms): 407 to 554 s each on 16 vCPUs (AMD EPYC, Intel Xeon)."]}